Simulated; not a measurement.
{"formula": "KCuPO4", "space_group": "P2_1", "property": "relaxed structure and formation energy", "method": {"name": "r²SCAN", "program": "dft", "known_error": "On oxides and halides in our tests, it missed measured formation enthalpies by 0.07 eV per atom and volumes by 1% on average. Its competing phases and elements may have used any of our builds. Put on one zero, their energies agreed within 0.13 meV per atom in nine of ten, but about one magnetic run in fifty ended in another state."}, "notes": ["A learned potential took the relaxation's first steps, and DFT finished it. No distortion of lower symmetry was looked for, except any that an order of spins or orbitals brings, so the crystal may be unstable against one.", "The hull is built from a list of measured and predicted phases of these elements, in the same method. Most of those were relaxed by a learned potential and then loosely by DFT, which in a few left the potential's cell as it was.", "In our tests the cohesive energies of 22 transition metals missed by 0.4 eV per atom on average, and a compound carries its elements' errors in proportion.", "A label such as K1 counts that element's sites, in the structure's order.", "The formation energy is relative to bcc K, fcc Cu, black P (measured enthalpies usually start from red P or else from white P, which lies higher) and O₂ molecules.", "A real form can lie above another if it is made at high pressure or temperature. DFT can also misrank two forms, as r²SCAN puts rutile above anatase, and hcp Co above bcc.", "Its gap is called direct or indirect in the zone of the magnetic cell, which is twice as large as the crystal's primitive cell and folds its bands.", "r²SCAN can choose the wrong magnetic order, or give one to a crystal that really has none."], "caution": "Some of these results are doubtful; see the notes after them.", "values": {"formation_energy_eV_per_atom": -1.998, "energy_above_hull_meV_per_atom": 13, "cohesive_energy_eV_per_atom": 4.78, "band_gap_eV": 1.45, "gap_is_direct": false, "least_direct_gap_eV": 1.47, "density_g_per_cm3": 3.33, "volume_Å3_per_atom": 14.08, "magnetic_order": "antiferromagnetic", "kind_of_order_is_decided_in_this_method": true, "net_moment_μB_per_formula_unit": 0.0, "dimensions_of_bonding": 3, "is_polar": true, "nearest_neighbours_Å": {"P–O": 1.51, "Cu–O": 1.9, "K–O": 2.64}, "neighbours": {"K1": "8 O at 2.64 to 3.07 Å", "K2": "7 O at 2.67 to 3.22 Å [2 more O at 3.70 to 3.71 Å]", "Cu1": "4 O at 1.90 to 1.96 Å [CuO₄, with angles of 90 to 151°]", "Cu2": "5 O at 1.91 to 2.22 Å [distorted CuO₅ square pyramid]", "P1 and P2": "4 O at 1.51 to 1.60 Å", "O1 and O6": "1 P at 1.51 to 1.55 Å, 1 Cu at 2.01 to 2.22 Å (P–O–Cu 95 to 148°) and 2 K at 2.68 to 2.86 Å", "O2 and O7": "1 P at 1.55 Å, 1 Cu at 1.93 to 1.96 Å (P–O–Cu 118 to 126°) and 2 K at 2.67 to 2.90 Å", "O3": "1 P at 1.53 Å, 1 Cu at 1.90 Å (P–O–Cu 141°) and 1 K at 2.64 Å", "O4 and O5": "1 P at 1.53 to 1.55 Å, 1 Cu at 1.91 to 1.95 Å (P–O–Cu 127 to 141°) and 2 K (1 at 2.69 to 2.70 and 1 at 3.07 to 3.22 Å)", "O8": "1 P at 1.60 Å, 2 Cu at 1.94 and 2.02 Å and 1 K at 2.97 Å"}, "shortest_distances_of_other_pairs_Å": {"K–P": 3.38, "K–Cu": 3.52, "Cu–Cu": 3.58}, "lowest_mixture_of_other_formulas": [{"formula": "K2CuP2O7", "space_group": "P-42_1m", "share_of_atoms": 0.857, "formation_energy_eV_per_atom": -2.198, "structure_is_from": "the Materials Project"}, {"formula": "CuO", "space_group": "C2/c", "share_of_atoms": 0.143, "formation_energy_eV_per_atom": -0.771, "structure_is_from": "the Materials Project"}], "energy_above_that_mixture_meV_per_atom": -4}, "measured": ["Measured: volume 14.19 Å³/atom (diffraction)."], "structure": {"cell": {"a": 4.959, "b": 9.649, "c": 8.249, "beta": 93.07}, "sites": [["K", "2a", 0.2199, 0, 0.2678], ["K", "2a", 0.2364, 0.15, 0.7581], ["Cu", "2a", 0.236, 0.7805, 0.9184], ["Cu", "2a", 0.3538, 0.3813, 0.4061], ["P", "2a", 0.2636, 0.6907, 0.5629], ["P", "2a", 0.2492, 0.4629, 0.0439], ["O", "2a", 0.0341, 0.2242, 0.4385], ["O", "2a", 0.0879, 0.3375, 0.9738], ["O", "2a", 0.1464, 0.5915, 0.9509], ["O", "2a", 0.1992, 0.484, 0.2256], ["O", "2a", 0.3092, 0.5336, 0.5584], ["O", "2a", 0.4128, 0.7726, 0.433], ["O", "2a", 0.4454, 0.9431, 0.9792], ["O", "2a", 0.425, 0.7482, 0.7221]], "relaxed_in": "r²SCAN", "before_relaxation": {"source": "a calculated one from the Open Quantum Materials Database", "space_group": "P2_1", "cell": {"a": 4.946, "b": 9.667, "c": 8.074, "beta": 92.26}, "sites": [["K", "2a", 0.2033, 0, 0.2664], ["K", "2a", 0.2274, 0.1448, 0.7565], ["Cu", "2a", 0.2266, 0.7816, 0.9225], ["Cu", "2a", 0.3577, 0.3831, 0.414], ["P", "2a", 0.2653, 0.6932, 0.5619], ["P", "2a", 0.2677, 0.4632, 0.0451], ["O", "2a", 0.0353, 0.2233, 0.4423], ["O", "2a", 0.1189, 0.3351, 0.9721], ["O", "2a", 0.1548, 0.5919, 0.9538], ["O", "2a", 0.2084, 0.4855, 0.2323], ["O", "2a", 0.3225, 0.5366, 0.5686], ["O", "2a", 0.4153, 0.7742, 0.4254], ["O", "2a", 0.4228, 0.9512, 0.977], ["O", "2a", 0.4249, 0.7606, 0.7214]]}}, "notes_on_the_results": {"notes": ["Through its 4 O, Cu1 shares corners with 1 Cu (Cu–O–Cu 129°) and 4 P. Through its 5 O, Cu2 shares an edge with 1 P, and corners with 1 Cu (Cu–O–Cu 129°) and 3 P. Through its 4 O, P1 shares an edge with 1 Cu, and corners with 3 Cu. Through its 4 O, P2 shares corners with 4 Cu. That count leaves out K.", "The crystal lies 13 meV per atom above another structure of this formula, a measured one (COD 8104472) in space group Pbca. That structure has a formation energy of −2.011 eV per atom and 14.6 Å³ per atom, and is listed with 56 atoms in its primitive cell. On its own mesh of k-points, that structure's gap is 1.7 eV in r²SCAN (a full calculation may find another magnetic order, and a gap that differs by about 1 eV).", "The relaxed crystal is itself among the listed phases, one from the Materials Project, and the Materials Project or the COD lists a sample in its space group.", "Without a U, the gap in r²SCAN of a compound with moments on an open d shell can be several times too narrow."]}, "run_times": {"relaxation_and_ground_state": ["The learned potential PET-MAD, first guess at the structure, which DFT may not use (28 atoms): 19 s on 4 vCPUs (AMD EPYC).", "r²SCAN single point, 23 runs (spin-polarised): from 14 s (28 atoms, 36 k-points, light settings) to 98 s (56 atoms, 60 k-points) on 16 vCPUs (AMD EPYC), summing to 8.9 min.", "r²SCAN single point (28 atoms, 36 k-points, light settings): 26 s on 4 vCPUs (AMD EPYC).", "r²SCAN relaxation, 3 runs (spin-polarised, 6 steps): from 37 s (28 atoms, 36 k-points) to 53 s (28 atoms, 54 k-points) on 16 vCPUs (AMD EPYC), summing to 2.2 min.", "r²SCAN single point with band energies, 2 runs (56 atoms, 60 k-points, spin-polarised): 2.0 min (bands at 25 k-points) and 2.7 min (bands at 45 k-points) on 16 vCPUs (AMD EPYC).", "Together these used 4.3 vCPU-hours."]}}